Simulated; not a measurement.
{"subject": "InAs with Zn on 3.7% of the In sites (6.6×10²⁰ cm⁻³)", "series": ["Dopants on 3.7% of the In sites of InAs (6.6×10²⁰ cm⁻³)", "Zn on In in InAs"], "host": {"name": "InAs", "space_group": "F-43m", "conventional_vectors_ang": {"a": [6.082, 0.0, 0.0], "b": [0.0, 6.082, 0.0], "c": [0.0, 0.0, 6.082]}, "about": "Its lattice was relaxed beforehand in our DFT code, with r²SCAN+rVV10.", "conduction_edge_at": "Γ", "valence_edge_at": "Γ"}, "cell": {"about": "One neutral dopant in a periodic cell with the undoped lattice, so the dopants form an ordered array, all of them substitutional, with no pairs, clusters or compensating defects. It doesn't show whether so much can be dissolved, or how much of it would be active in a real sample. In particular, one neutral dopant can't form a negative DX centre by taking another's electron.", "formula": "In26As27Zn", "nearest_dopants_apart_ang": 12.9, "vectors_ang": [[0.0, 9.123, 9.123], [9.123, 0.0, 9.123], [9.123, 9.123, 0.0]]}, "structure": {"method": "r²SCAN in VASP 6.6.1 (our patched build), on a k-mesh of 3×3×3, through Γ, with our own optimiser. PBEsol first relaxed 6 starts with no symmetry in a cell of 64 atoms: the dopant on its site, with its neighbours moved out or in, with a bond broken in either of two ways, and shaken. r²SCAN then relaxed the lowest few there, each with the symmetry that it nearly had, and the best once more with no symmetry and a bond stretched. The lowest, and up to three others that might be lower at this concentration, were then relaxed in this cell. A form with less symmetry is taken only if it's lower by about 0.03 eV. In r²SCAN, a dopant whose valence differs from the replaced atom's began with a moment, and unless one is given lost it, or was lower without it. A hybrid's own relaxation, which wasn't run, might trap a carrier that this leaves free.", "site": "In site, beside 4 As", "point_group": "-43m", "keeps_the_site's_symmetry": true, "dopant's_move_ang": 0.0, "bonds_ang": ["As 2.484", "As 2.484", "As 2.484", "As 2.484"], "the_replaced_atom's_bonds_ang": ["As 2.634", "As 2.634", "As 2.634", "As 2.634"], "atoms_near_the_dopant_ang": ["Zn 0.000 0.000 0.000", "As 1.434 -1.434 -1.434", "As -1.434 1.434 -1.434", "As -1.434 -1.434 1.434", "As 1.434 1.434 1.434"]}, "lattice_strain": {"method": "r²SCAN in VASP 6.6.1 (our patched build): the doped cell's stress, less the undoped cell's and corrected for the plane waves' cutoff and the forces left on its atoms, over the host's stiffness. This is the strain that would free the cell, to first order, averaged over the dopant's orientations. It includes the free carriers' own effect. The bands below are at the undoped lattice, and the gap's further change is the undoped host's under this strain, in r²SCAN.", "known_error": "Against measured lattices, for 17 dopants in Si, Ge, diamond, GaAs, GaSb and two oxides, the median error in the strain over the dopants' density was 0.25 Å³, or 9%, with every sign right, which passed our check. In those oxides, Nb's in SrTiO₃ was 1% too large, and Sn's in In₂O₃ 37% too small. It has no layered host.", "mean_linear_strain_percent": -0.303, "linear_strain_over_the_dopants'_density_ang3": -4.6, "gap's_further_change_eV": 0.05}, "bands": {"method": "Each method is a self-consistent run in VASP 6.6.1 (our patched build) on the structure above, with a Gaussian smearing of 0.08 eV and no spin–orbit coupling. Our own script unfolds its orbitals by projecting them on the host's Bloch states. A doped cell's band edge is where most of the weight of the host's edge state has gone, so the dopant's own states may lie in the gap beyond it. Where the dopant splits degenerate states, an edge or valley is the mean of those that fold onto one k-point of the cell. Changes are from the same cell with no dopant, and an edge's own shift is against the mean potential at the cores of the host's atoms beyond the dopant's neighbours. A share on an atom is that of the weight within all the atoms' spheres. Carriers count as free where over half of their orbital (or 35%, if that gives a whole number of them) lies on the host's few states nearest the edge, or nearly all on its nearest dozen, and the edge itself holds some. Two filled orbitals that share one such state evenly count as one. The plane waves reach 430 eV, with the PAW files As_GW, In_d_GW and Zn_GW. The undoped host's Fermi surface for that many carriers comes from fine k-meshes of its primitive cell, in the same method, at 0 K, and gives the rigid bands' values. The unfolded band's shift and slope at 4 pairs of k-points then give the values with the dopant, and those with the same carriers in a uniform background in its place. Those points lie away from the array's Bragg planes, on HSE06's surface for the nearest of 0.5, 1, 2 or 3 carriers in the cell. An ordered array also slows an orbital just by mixing in the host's states that it folds nearby, as a random alloy wouldn't. So the slope is divided by that which the same mixture of up to 14 of the nearest would have in the rigid bands. The Fermi level and the edges keep the array's repulsion between those states, except among nearly level ones, whose mean is taken. The optical mass is ne²/ε₀ωp², with ωp unscreened, so a measured plasma edge lies lower by about √ε∞. It has no enhancement by phonons. None of these functionals has the carriers' dynamical screening, which narrows a real doped crystal's gap, and only the hybrid has part of their exchange. The absorption edge is the lowest vertical transition that the carriers don't block, whether or not it's allowed, with no excitons or band tails. The band that holds no carriers is taken to shift as its edge does. The array folds host states near the valence edge onto each other, and the dopant's self-consistent potential mixes them. The scattering potential is the root-mean-square matrix element between those that first become nearly level, about 0.28 eV from the edge and 0.60 Å⁻¹ apart, times the cell's volume. Where a second band is nearly level at the same wavevector, the mean includes the element with it too, which may be zero by symmetry. In the Born approximation the rate of scattering between them goes as its square. It isn't a mobility, and says nothing of scattering between other states. It's left out where the dopant mixes them strongly with further levels.", "known_error": "The masses missed our check against measured plasma energies: for 10 pairs of host and dopant, HSE06's median error was 32%, and the meta-GGAs' 19 to 34%. In HSE06, Mo in In₂O₃ got no mass, and counts as a miss. P in Ge was within 1%, Sn in In₂O₃ about 10% too light, C in GaAs 45% too heavy, and Nb in SrTiO₃ 65% too light. Two labs' masses for Al in ZnO themselves differ by a factor of 1.8. The rise of the absorption edge, or of the Fermi level over the valence edge, missed our check: for 10 donors in oxides and GaN, HSE06's was always above the measured one, by a median of 0.24 eV, or 82%, and the meta-GGAs' by 0.23 to 0.29 eV. It had the right order in 39 of the 41 pairs of one lab's samples that differ by over 0.05 eV. The gap's narrowing by carriers missed our check: for Si in β-Ga₂O₃ and Zn in GaAs, HSE06 gave only about 12% of that inferred from measurements, and the meta-GGAs about 5%. In our tests on F in ZnO and Al in Si, a cutoff of 620 eV with finer grids moved the meta-GGAs' change of gap, Fermi level and mass by at most 1%. For Al in 54 atoms of Si, a finer k-mesh moved HSE06's by 3%, 1% and under 1%. The array's shape matters. For 147 dopants in two shapes of cell, scaled to one concentration, r²SCAN's change of gap differed by a median of 0.012 eV (28% of it), and for one in ten by over 0.04 eV, or more than its own size. Between two shapes of cell, for 120 donors and acceptors in r²SCAN, the dopant's effect on the Fermi level differed by a median of 0.006 eV (2% of its depth), and for one in ten by over 0.04 eV (9%). Its effect on the mass differed by under 4% of the mass for nine in ten. ", "HSE06, a screened hybrid": {"k_mesh": "2×2×2, through Γ", "spin": "It was run without spin.", "outcome": "Each dopant gives 1 free hole to the host's valence band, or 6.6×10²⁰ cm⁻³.", "undoped_gap_eV": 0.399, "gap_change_eV": -0.016, "conduction_edge": {"shift_eV": 0.062, "weight_kept_percent": 100, "on_the_dopant_percent": 1.4}, "valence_edge": {"shift_eV": 0.078, "weight_kept_percent": 99, "on_the_dopant_percent": 1.3}, "free_holes": {"with_the_dopant": {"fermi_level_below_the_valence_edge_eV": 0.213, "fermi_level_below_the_conduction_edge_eV": 0.596, "absorption_edge's_rise_eV": 0.39, "optical_mass_in_electron_masses": 0.449, "unscreened_plasma_energy_eV": 1.42}, "undoped_in_a_uniform_background": {"gap_change_eV": -0.012, "fermi_level_below_the_valence_edge_eV": 0.218, "absorption_edge's_rise_eV": 0.399, "optical_mass_in_electron_masses": 0.446, "unscreened_plasma_energy_eV": 1.43}, "undoped_with_rigid_bands": {"fermi_level_below_the_valence_edge_eV": 0.212, "absorption_edge's_rise_eV": 0.405, "optical_mass_in_electron_masses": 0.449, "unscreened_plasma_energy_eV": 1.42, "states_at_the_fermi_level_per_eV_cm3": 4.8e+21}}, "band_at_the_fermi_surface": {"slope_over_the_undoped_band's": 1.0, "at_each_pair_of_k_points": [1.0, 1.0, 1.0, 1.0], "with_only_the_seven_nearest_put_down_to_the_array": 1.0, "with_the_array's_own_slowing": 0.99, "weight_kept_percent": 99, "on_the_dopant_percent": 1.4, "mostly_in_its_shell": "p", "on_the_replaced_atom_when_undoped_percent": 1.0}, "scattering_potential_for_holes_eV_ang3": 12.0}, "r²SCAN, a meta-GGA": {"k_mesh": "6×6×6, through Γ", "spin": "It was run without spin.", "outcome": "Each dopant gives 1 free hole to the host's valence band, or 6.6×10²⁰ cm⁻³.", "gap_change_eV": 0.005, "conduction_edge": {"shift_eV": 0.06, "weight_kept_percent": 100, "on_the_dopant_percent": 1.4}, "valence_edge": {"shift_eV": 0.055, "weight_kept_percent": 99, "on_the_dopant_percent": 1.5}, "free_holes": {"with_the_dopant": {"fermi_level_below_the_valence_edge_eV": 0.198, "fermi_level_below_the_conduction_edge_eV": 0.338, "absorption_edge's_rise_eV": 0.394, "optical_mass_in_electron_masses": 0.476, "unscreened_plasma_energy_eV": 1.38}, "undoped_in_a_uniform_background": {"gap_change_eV": 0.012, "fermi_level_below_the_valence_edge_eV": 0.203, "absorption_edge's_rise_eV": 0.406, "optical_mass_in_electron_masses": 0.473, "unscreened_plasma_energy_eV": 1.39}, "undoped_with_rigid_bands": {"fermi_level_below_the_valence_edge_eV": 0.203, "absorption_edge's_rise_eV": 0.395, "optical_mass_in_electron_masses": 0.469, "unscreened_plasma_energy_eV": 1.39, "states_at_the_fermi_level_per_eV_cm3": 5e+21}, "rigid_bands'_change_with_spin_orbit_coupling": {"fermi_level's_depth_eV": 0.097, "optical_mass_percent": 25}}, "band_at_the_fermi_surface": {"slope_over_the_undoped_band's": 0.99, "at_each_pair_of_k_points": [0.98, 0.99, 0.99, 0.99], "with_only_the_seven_nearest_put_down_to_the_array": 0.98, "with_the_array's_own_slowing": 0.98, "weight_kept_percent": 98, "on_the_dopant_percent": 1.7, "mostly_in_its_shell": "d", "on_the_replaced_atom_when_undoped_percent": 1.0}, "scattering_potential_for_holes_eV_ang3": 12.0}, "TASK, a meta-GGA made for band gaps": {"k_mesh": "6×6×6, through Γ", "spin": "It was run without spin.", "outcome": "Each dopant gives 1 free hole to the host's valence band, or 6.6×10²⁰ cm⁻³.", "gap_change_eV": 0.002, "conduction_edge": {"shift_eV": 0.065, "weight_kept_percent": 99, "on_the_dopant_percent": 1.4}, "valence_edge": {"shift_eV": 0.063, "weight_kept_percent": 99, "on_the_dopant_percent": 1.6}, "free_holes": {"with_the_dopant": {"fermi_level_below_the_valence_edge_eV": 0.205, "fermi_level_below_the_conduction_edge_eV": 0.881, "absorption_edge's_rise_eV": 0.389, "optical_mass_in_electron_masses": 0.462, "unscreened_plasma_energy_eV": 1.4}, "undoped_in_a_uniform_background": {"gap_change_eV": 0.014, "fermi_level_below_the_valence_edge_eV": 0.209, "absorption_edge's_rise_eV": 0.405, "optical_mass_in_electron_masses": 0.459, "unscreened_plasma_energy_eV": 1.41}, "undoped_with_rigid_bands": {"fermi_level_below_the_valence_edge_eV": 0.21, "absorption_edge's_rise_eV": 0.391, "optical_mass_in_electron_masses": 0.456, "unscreened_plasma_energy_eV": 1.41, "states_at_the_fermi_level_per_eV_cm3": 4.9e+21}}, "band_at_the_fermi_surface": {"slope_over_the_undoped_band's": 0.99, "at_each_pair_of_k_points": [0.99, 0.99, 0.99, 0.99], "with_only_the_seven_nearest_put_down_to_the_array": 0.99, "with_the_array's_own_slowing": 0.97, "weight_kept_percent": 98, "on_the_dopant_percent": 1.8, "mostly_in_its_shell": "d", "on_the_replaced_atom_when_undoped_percent": 1.0}, "scattering_potential_for_holes_eV_ang3": 12.0}, "LAK, a meta-GGA made for gaps and bonding": {"k_mesh": "6×6×6, through Γ", "spin": "It was run without spin.", "outcome": "Each dopant gives 1 free hole to the host's valence band, or 6.6×10²⁰ cm⁻³.", "gap_change_eV": -0.008, "conduction_edge": {"shift_eV": 0.056, "weight_kept_percent": 100, "on_the_dopant_percent": 1.3}, "valence_edge": {"shift_eV": 0.064, "weight_kept_percent": 98, "on_the_dopant_percent": 1.7}, "free_holes": {"with_the_dopant": {"fermi_level_below_the_valence_edge_eV": 0.192, "fermi_level_below_the_conduction_edge_eV": 0.776, "absorption_edge's_rise_eV": 0.357, "optical_mass_in_electron_masses": 0.492, "unscreened_plasma_energy_eV": 1.36}, "undoped_in_a_uniform_background": {"gap_change_eV": 0.006, "fermi_level_below_the_valence_edge_eV": 0.195, "absorption_edge's_rise_eV": 0.374, "optical_mass_in_electron_masses": 0.488, "unscreened_plasma_energy_eV": 1.36}, "undoped_with_rigid_bands": {"fermi_level_below_the_valence_edge_eV": 0.196, "absorption_edge's_rise_eV": 0.369, "optical_mass_in_electron_masses": 0.486, "unscreened_plasma_energy_eV": 1.37, "states_at_the_fermi_level_per_eV_cm3": 5.2e+21}}, "band_at_the_fermi_surface": {"slope_over_the_undoped_band's": 0.99, "at_each_pair_of_k_points": [0.99, 0.99, 0.99, 0.99], "with_only_the_seven_nearest_put_down_to_the_array": 0.99, "with_the_array's_own_slowing": 0.97, "weight_kept_percent": 98, "on_the_dopant_percent": 1.9, "mostly_in_its_shell": "d", "on_the_replaced_atom_when_undoped_percent": 1.0}, "scattering_potential_for_holes_eV_ang3": 12.0}}, "run_times": ["PBEsol relaxation of a doped cell in VASP, 6 runs (64 atoms): 181 to 321 s each on 16 vCPUs (AMD EPYC).", "r²SCAN relaxation of a doped cell in VASP, 3 runs (54 to 64 atoms): 877 to 4,802 s each on 32 vCPUs (AMD EPYC).", "r²SCAN bands of the doped cell in VASP (54 atoms): 1,860 s on 32 vCPUs (AMD EPYC).", "r²SCAN stress of the doped cell in VASP (54 atoms): 3,820 s on 32 vCPUs (AMD EPYC).", "r²SCAN stress of the undoped cell in VASP (54 atoms): 4,797 s on 32 vCPUs (AMD EPYC).", "r²SCAN bands of the undoped cell in VASP (54 atoms): 2,771 s on 32 vCPUs (AMD EPYC).", "r²SCAN bands of the undoped cell with carriers in a uniform background in VASP (54 atoms): 1,650 s on 32 vCPUs (AMD EPYC).", "TASK bands of the doped cell in VASP (54 atoms): 1,752 s on 32 vCPUs (AMD EPYC).", "TASK bands of the undoped cell in VASP (54 atoms): 1,751 s on 32 vCPUs (AMD EPYC).", "TASK bands of the undoped cell with carriers in a uniform background in VASP (54 atoms): 1,396 s on 32 vCPUs (Intel Xeon).", "LAK bands of the doped cell in VASP (54 atoms): 1,944 s on 32 vCPUs (AMD EPYC).", "LAK bands of the undoped cell in VASP (54 atoms): 2,102 s on 32 vCPUs (AMD EPYC).", "LAK bands of the undoped cell with carriers in a uniform background in VASP (54 atoms): 2,683 s on 32 vCPUs (AMD EPYC).", "HSE06 bands of the doped cell in VASP (54 atoms): 15,491 s on 32 vCPUs (AMD EPYC).", "HSE06 bands of the undoped cell in VASP (54 atoms): 12,033 s on 32 vCPUs (AMD EPYC).", "HSE06 bands of the undoped cell with carriers in a uniform background in VASP (54 atoms): 8,937 s on 32 vCPUs (Intel Xeon)."]}